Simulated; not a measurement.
{"what": "Modifying a surface, as before an etch: added S, on bare Ge(100), with buckled dimers (p(2×2))", "coverage": "4 S atoms in the cell, which is 3.1 per nm², or 1/2 for each (1×1) cell of the unreconstructed face", "series": "The coverage changes, through 1, 2, 4, 8, 12 and 16 in the cell.", "method": "Plane-wave PAW DFT in our DFT code, with a smooth cutoff centred on 570 eV, a Γ-centred 3×3 mesh, a dipole correction, and Gaussian smearing of 0.02 eV, extrapolated to zero. Slabs and gases were relaxed in r²SCAN+rVV10. RPBE, rev-vdW-DF2 and HSE06 are single points on the r²SCAN+rVV10 structures and lattice, and of those only rev-vdW-DF2 has dispersion. The cell keeps the untreated lattice, so a modified layer can be strained. Energies have no zero-point, thermal or spin–orbit terms, and none is a barrier. Each slab's energy had a search for lower electronic states, spin-polarised ones included (a lighter one in HSE06). Each gas is the lowest of a few shapes, in each functional's own lowest spin, which needn't be the measured ground state.", "starting_surface": "Ge₅₆H₁₆, over 128.0 Å². The slab was cut from the bulk crystal, with 7 atomic layers and an H-capped back. The lowest 2 layers and their H are held. The p(2×2) buckling stands in for the real face's closely related c(4×2).", "search": "Basin hopping with short anneals, on the learned potentials PET-MAD-XS and PET-MAD-S (1.6), which have no spin, tried 5,616 structures, with the added atoms on the surface, in its bonds and beneath it. From the lowest, 200 more were tried on another learned potential. The lowest structures on like materials and with other added elements were also tried here, first on a learned potential. The surface's own atoms could move, but none was added or lost. A structure didn't count if a molecule had come off, if two like added atoms had bonded, if one lay among the held atoms, or if it stood over 6 Å above the starting top. DFT calculated 19 of them and relaxed 17, with PET-MAD-S choosing the optimiser's steps. The lowest in this cell needn't be the real surface's form, nor one that it can reach.", "known_errors": "This kind's check against measurements passed for structures, and missed for energies and levels. In r²SCAN+rVV10, 25 bond lengths of adatoms on metals, Si and Ge were off by a mean 1.3% (0.03 Å), and the commonest site was right in all 30 layers, though for I on Ni(100) the lowest structure was a rebuilt one, and not the measured overlayer. It overbound H, O, Cl and I on metals by a mean 12% of the bond to the free atom (0.41 eV in 14 cases, against a mark of 8%), and by 28% in the four with a halogen. On those 14, rev-vdW-DF2 erred by 12% and RPBE by 5%. They take the lowest calculated coverage, which can be below the measured one. In r²SCAN+rVV10, eight changes of a work function, ionisation energy or electron affinity were off by a mean 38% (0.51 eV, against a mark of 25%), and 11 of 12 measured signs were right. The largest error was 87% (2.6 eV), for O on diamond, where the search found a rebuilt layer that the real surface needn't have. No binding energy was checked on a semiconductor. Against nine measured enthalpies of reactions among main-group gases, the bare electronic energies were off by a mean 2% (0.16 eV) in r²SCAN+rVV10, 8% in RPBE, 5% in rev-vdW-DF2 and 2% in HSE06. Against four of tungsten's fluorides, which also lack spin–orbit coupling, r²SCAN+rVV10 overbound by a mean 7% (0.9 eV). Removal energies haven't been checked against measurements, and aren't etch rates. They can jump by several eV between coverages, with how well the hole heals. Of about 1,600 whose remaining atoms another calculation also reached, a fifth were over 10% lower with the rest in its lowest known form. RPBE's removal energies can be far below the others'. In one test each on Si, TiN and HfO₂, relaxing the slabs in RPBE at its own volume raised them by 1, 5 and 19% (up to 0.65 eV), which closed under a fifth of that difference. A second search, twice as hard and from another seed, ended over 0.05 eV a cell above or below the first in 3 of 78 plain overlayers, and in 33 of 76 rebuilt layers. Those 33 differed by a median 3% of the mean reaction energy (0.04 eV), and four by over 10%. On the same structures and one k-point, VASP differed from our DFT code by a mean 0.7% in both 173 reaction energies (0.01 eV) and 100 removal energies (0.03 eV). Lower structures can still have been missed. A rebuilt layer's shift of levels depends on the structure that its search ended in, which all the methods share. In 76 such layers a second search moved it by a mean 22% (0.24 eV) in r²SCAN+rVV10, and by up to 2 eV, with a change of sign. It moved 78 plain overlayers' shifts by a mean 4%, and seven of those by 0.05 to 0.5 eV.", "lowest_structure_in_r²SCAN+rVV10": "Back bonds broken in the cell: 2. Added atoms that lie beneath a neighbour: 0.", "reaction_energies_eV (negative is downhill)": [{"reaction": "1/2 S₂(g) → S(surface)", "mean_from_the_starting_surface": {"r²SCAN+rVV10": -1.78, "RPBE": -1.32, "rev-vdW-DF2": -1.65, "HSE06": -1.6}, "methods_on_its_sign": "they agree", "mean_from_2_to_4_in_the_cell": {"r²SCAN+rVV10": -1.83, "RPBE": -1.18, "rev-vdW-DF2": -1.57, "HSE06": -1.59}}, {"reaction": "S(g) → S(surface)", "mean_from_the_starting_surface": {"r²SCAN+rVV10": -4.21, "RPBE": -3.66, "rev-vdW-DF2": -4.12, "HSE06": -3.93}, "methods_on_its_sign": "they agree"}, {"reaction": "H₂S(g) → S(surface) + H₂(g)", "mean_from_the_starting_surface": {"r²SCAN+rVV10": -0.96, "RPBE": -0.55, "rev-vdW-DF2": -0.89, "HSE06": -0.66}, "methods_on_its_sign": "they agree"}], "taking_off_an_atom": {"about": "The energy to take one atom of the surface into the gas, alone or with ligands from within 5 Å. PET-MAD-S ranked up to 12 unlike atoms that have enough within that reach, mostly with only their own and the nearest others, and DFT relaxed what the easiest of those left behind. That had no further search, so each value is an upper bound on its reaction's energy in this cell. A lone atom was taken from a modified site. Bonds and moves are net changes, since a like atom can drop into the hole. Only these products were tried.", "from_this_surface": [{"leaves_as": "Ge(g)", "its_unpaired_electrons_in_r²SCAN+rVV10": 2, "energy_eV": {"r²SCAN+rVV10": 4.99, "RPBE": 4.09, "rev-vdW-DF2": 4.59, "HSE06": 4.68}, "methods_on_the_sign": "they agree", "bonds_cut": {"Ge–Ge": 3}, "net_bonds_gained_by_the_rest": {"Ge–Ge": 1}, "atoms_tried": 2, "largest_move_of_the_rest_Å": 1.78}, {"leaves_as": "GeS(g)", "its_unpaired_electrons_in_r²SCAN+rVV10": 0, "energy_eV": {"r²SCAN+rVV10": 3.01, "RPBE": 1.65, "rev-vdW-DF2": 2.3, "HSE06": 2.65}, "methods_on_the_sign": "they agree", "bonds_cut": {"Ge–Ge": 2, "Ge–S": 2}, "net_bonds_gained_by_the_rest": {"Ge–Ge": 1, "Ge–S": 1}, "its_ligands": "It had 1 of its 1 ligand already.", "atoms_tried": 7, "largest_move_of_the_rest_Å": 1.35}], "from_the_starting_surface": [{"leaves_as": "Ge(g)", "its_unpaired_electrons_in_r²SCAN+rVV10": 2, "energy_eV": {"r²SCAN+rVV10": 5.17, "RPBE": 4.04, "rev-vdW-DF2": 4.58, "HSE06": 4.93}, "methods_on_the_sign": "they agree", "bonds_cut": {"Ge–Ge": 3}, "atoms_tried": 4, "largest_move_of_the_rest_Å": 0.74}]}, "the_modified_layer": {"about": "All in r²SCAN+rVV10, as means over each group. For the surface's own atoms, two numbers are the values before and after the modification. Bonds are judged by distance. A back bond joins two of the starting surface's atoms, other than H and terminal groups, and counts as broken once it's 25% longer or another atom has gone into it. ICOHP (more negative for a stronger covalent bond, and not a bond energy) and the bond order ICOBI come from our DFT code's own, still provisional projection, and compare only between bonds of the same elements. Bader's charges are left out where their basins are in doubt. Löwdin's depend on the projection, and show only trends.", "added_atoms": [{"atoms": "4 S, bonded to 2 Ge", "height_over_those_Å": 1.27, "Bader_charge_e": -0.77, "Löwdin_charge_e": -0.33, "S–Ge": {"length_Å": 2.372, "range_Å": [2.32, 2.41], "ICOHP_eV": -4.99, "ICOBI": 0.86}}], "lowest_and_highest_added_atom_over_the_starting_top_Å": [0.87, 0.93], "mean_distance_to_the_nearest_like_added_atom_Å": {"S": 3.98}, "the_surface's_atoms": [{"atoms": "4 Ge, bonded to 2 S of the added atoms", "rise_Å": 0.04, "Bader_charge_e": [0.07, 0.67], "change_of_Löwdin_charge_e": 0.35, "back_bonds_an_atom": {"before": 3.0, "kept": 2.0, "broken": 1.0}, "kept_back_bonds": {"to": "Ge", "length_Å": [2.484, 2.447], "ICOHP_eV": [-4.96, -5.18], "ICOBI": [0.89, 0.837]}}], "broken_back_bonds_in_the_cell": 2}, "levels_eV": {"about": "The edges are the highest filled and lowest empty levels on the mesh, from the vacuum over the top face. The whole slab's are often states of its untreated back, so the upper half's take only levels with a third or more of their weight above about the starting slab's middle, and can jump by 1 eV or more as a level crosses that share. They are a thin slab's, which may be surface states, and aren't the bulk's ionisation energy or electron affinity.", "edges": {"r²SCAN+rVV10": {"before": {"whole_slab": [-4.97, -4.65], "upper_half": [-4.97, -4.65]}, "after": {"whole_slab": [-5.82, -5.47], "upper_half": [-5.82, -5.47]}}, "HSE06": {"before": {"whole_slab": [-5.07, -4.41], "upper_half": [-5.07, -4.41]}, "after": {"whole_slab": [-5.98, -5.27], "upper_half": [-5.98, -5.27]}}}, "rise_of_the_vacuum_level_over_the_held_atoms'_potential": {"r²SCAN+rVV10": 0.89, "RPBE": 0.91, "rev-vdW-DF2": 0.92, "HSE06": 0.94}}, "other_structures": {"others_that_r²SCAN+rVV10_relaxed_to_within_0.01_to_0.2_eV_a_cell": 2, "some_with_other_sites_or_bonds (which needn't be the next lowest)": [{"r²SCAN+rVV10_energy_above_this_one_eV_a_cell": 0.23, "added_atoms": "2 S bonded to 3 Ge; 1 S bonded to 2 Ge; 1 S bonded to 3 Ge, with at least one of those over 0.6 Å above it. Broken bonds of the surface's own: 6. New ones: 2."}]}, "structure": {"about": "Relaxed in r²SCAN+rVV10, in Cartesian Å, and without its 48 deepest atoms.", "cell": [[11.313, 0.0, 0.0], [0.0, 11.313, 0.0], [0.0, 0.0, 29.0]], "added": ["S 4.27 1.39 12.61", "S 9.92 7.05 12.61", "S 1.45 4.21 12.54", "S 7.11 9.86 12.54"], "others": ["Ge 8.12 3.19 11.73", "Ge 2.46 8.85 11.73", "Ge 8.54 8.43 11.35", "Ge 2.88 2.77 11.35", "Ge 5.67 11.30 11.25", "Ge 0.01 5.64 11.25", "Ge 6.43 4.88 10.94", "Ge 0.77 10.54 10.94", "Ge 4.10 9.84 10.07", "Ge 7.13 1.56 10.07", "Ge 9.76 4.18 10.07", "Ge 1.48 7.21 10.07", "Ge 4.29 4.23 9.98", "Ge 9.94 9.88 9.98", "Ge 7.08 7.02 9.98", "Ge 1.43 1.37 9.98", "Ge 5.59 8.47 8.66", "Ge 11.25 2.81 8.66", "Ge 2.85 5.72 8.66", "Ge 8.51 0.07 8.66", "Ge 5.66 2.77 8.52", "Ge 0.01 8.43 8.52", "Ge 2.89 11.31 8.52", "Ge 8.54 5.65 8.52"]}, "beyond_DFT": {"method": "The RPA is exact exchange and the random-phase approximation's correlation on PBEsol's orbitals, in our DFT code, as single points without spin on the r²SCAN+rVV10 structures, and rSE adds renormalised single excitations. The slabs have one shifted k-point, or 2×2 where that needed a large correction, and 10 Å or more of vacuum, and the response a cutoff of 200 eV, with our DFT code's own corrections for the mesh and that cutoff. A 2×2 mesh moved three such energies by at most 2%, and six with large corrections by 1 to 22% (about 0.02 eV at most). 400 eV moved three on Si(100) by about 1%. These values haven't been checked against measurements.", "k_mesh": "1×1", "reaction": "H₂S(g) → S(surface) + H₂(g)", "mean_from_the_starting_surface_eV": {"RPA": -0.9, "RPA+rSE": -1.09}}, "run_times": ["r²SCAN+rVV10 relaxation of the starting surface in our DFT code, with other functionals' single points (72 atoms): 644 s on 16 vCPUs (AMD EPYC).", "r²SCAN+rVV10 relaxations of a gas in our DFT code, with other functionals' single points, 6 runs (1 to 3 atoms): 29 to 671 s each on 8 vCPUs (AMD EPYC, Intel Xeon).", "relaxations with the treatment undone, on the learned potential PET-MAD-S (1.6): 34 s on 16 vCPUs (AMD EPYC 9755).", "r²SCAN+rVV10 relaxations of the surfaces that products leave behind, in our DFT code, with other functionals' single points, 2 runs (71 to 75 atoms): 2,861 to 5,725 s each on 16 vCPUs (AMD EPYC).", "HSE06 single points in our DFT code, from r²SCAN+rVV10's states (71 atoms): 132 s on one H200.", "basin hopping on the learned potentials PET-MAD-XS and PET-MAD-S (1.6), 2 runs (76 atoms): 715 to 728 s each on 16 vCPUs (AMD EPYC).", "random changes to structures, with no calculation: 5 s on 4 vCPUs (AMD EPYC).", "relaxations with a learned potential, and not DFT, 3 runs (76 atoms): 1 to 9 s each on one shared H100.", "r²SCAN+rVV10 relaxations of a coverage's candidates in our DFT code, with other functionals' single points (76 atoms): 6,787 s on 16 vCPUs (Intel Xeon).", "HSE06 single points in our DFT code, from r²SCAN+rVV10's states (76 atoms): 5,949 s on 32 vCPUs (Intel Xeon).", "the RPA on PBEsol's orbitals, in our DFT code, 3 runs (2 to 76 atoms): 11 to 55 s each on one H100.", "the RPA on PBEsol's orbitals, in our DFT code (72 atoms): 50 s on one H200."]}